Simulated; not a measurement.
{"formula": "Ta2W2O11", "space_group": "R-3m", "property": "phonon spectrum", "method": {"name": "harmonic phonons by finite displacements in r²SCAN+rVV10", "program": "Our DFT code for the forces and phonopy 4.13 for the interpolation, with our own scripts for the force constants and sums", "known_error": "In our tests of r²SCAN, 11 of 136 crystals with a measured structure had an imaginary mode, and in 7 crystals whose lowest mode was at 20i to 73i cm⁻¹, VASP's lay within 9 cm⁻¹ of it."}, "notes": ["The force constants are from frozen waves at 4 distinct wavevectors, on a superlattice that is at least 11 Å across.", "The LO–TO splitting is from Born charges and ε∞ found by perturbation theory in our DFT code with r²SCAN.", "The optical frequencies at Γ are without the shift of the longitudinal modes.", "The zone's boundary is listed only where a wave doubles the cell.", "The dispersion's lines are in the reciprocal axes of the conventional cell, and run from Γ up to the wave that doubles the primitive cell. A point with * is interpolated, which is least sure for the lowest branches, and can make a real mode imaginary. At ζ = 0 the longitudinal modes have their shift for that direction.", "A negative frequency is an imaginary one.", "Wavevectors q are in the reciprocal axes of the conventional cell.", "The values leave out spin–orbit coupling.", "The remaining notes are on the crystal's structure and ground state.", "In a wide-gap oxide of Ti, V, Nb, Ta, Mo or W, the gap in r²SCAN+rVV10 is typically 0 to 15% below the measured edge of absorption, by our tests.", "With spin–orbit coupling a gap in r²SCAN+rVV10 is usually too narrow, so it needn't be nearer the real one than the gap without."], "caution": "Some of these results are doubtful; see the notes after them.", "values": {"has_imaginary_modes": true, "most_imaginary_frequency_cm-1": -34, "most_imaginary_at": "q = (0, 0, 3/2)", "highest_frequency_cm-1": 1079, "optical_frequencies_at_gamma_cm-1": [-23, -23, 54, 71, 71, 125, 136, 143, 143, 165, 165, 169, 169, 169, 180, 234, 242, 242, 272, 272, 315, 319, 319, 330, 330, 349, 349, 384, 386, 386, 386, 631, 631, 787, 787, 791, 791, 842, 954, 1008, 1056, 1078], "highest_longitudinal_frequency_at_gamma_cm-1": 1079, "frequencies_at_zone_boundary_cm-1": {"q = (0, 0, 3/2)": [-34, -34, 24, 24, 36, 55, 66, 66, 112, 136, 140, 140, 148, 148, 180, 180, 199, 199, 236, 243, 243, 262, 262, 303, 303, 351, 351, 351, 351, 376, 380, 380, 386, 387, 631, 631, 787, 787, 790, 790, 951, 1003, 1005, 1058, 1078], "q = (0, 1/2, 1)": [-17, 51, 53, 80, 82, 112, 115, 135, 140, 144, 146, 160, 176, 180, 183, 193, 226, 227, 243, 251, 263, 272, 273, 291, 302, 304, 327, 331, 333, 340, 362, 367, 372, 390, 637, 704, 744, 792, 796, 907, 922, 1016, 1019, 1046, 1056], "q = (1/2, 0, 1/2)": [17, 44, 58, 70, 73, 115, 125, 139, 140, 141, 142, 162, 169, 179, 182, 200, 225, 232, 235, 256, 266, 272, 280, 284, 289, 304, 323, 338, 339, 347, 360, 364, 374, 384, 637, 705, 747, 791, 796, 911, 920, 1016, 1018, 1045, 1056]}, "dispersion_cm-1": {"(ζ, 0, 0)": {"ζ = 0": [-23, -20, 0, 0, 0, 54, 71, 71, 125, 136, 143, 165, 165, 169, 169, 169, 180, 217, 234, 242, 242, 272, 314, 315, 319, 330, 330, 330, 349, 349, 384, 386, 386, 386, 631, 712, 787, 791, 791, 842, 954, 983, 1008, 1056, 1078], "ζ = 3/4*": [9, 25, 43, 65, 72, 87, 106, 108, 121, 136, 138, 161, 166, 169, 177, 182, 216, 221, 233, 241, 252, 262, 291, 293, 300, 329, 331, 339, 356, 357, 367, 372, 377, 388, 634, 694, 770, 790, 793, 848, 941, 1005, 1008, 1056, 1070], "ζ = 1*": [-31, -31, 20, 20, 30, 55, 67, 67, 115, 136, 141, 141, 149, 149, 179, 180, 195, 195, 235, 242, 242, 264, 264, 306, 306, 346, 346, 351, 351, 376, 382, 382, 386, 387, 631, 631, 787, 787, 791, 791, 951, 1001, 1006, 1057, 1079], "ζ = 3/2": [-17, 51, 53, 80, 82, 112, 115, 135, 140, 144, 146, 160, 176, 180, 183, 193, 226, 227, 243, 251, 263, 272, 273, 291, 302, 304, 327, 331, 333, 340, 362, 367, 372, 390, 637, 704, 744, 792, 796, 907, 922, 1016, 1019, 1046, 1056]}, "(ζ, ζ, 0)": {"ζ = 0": [-23, -20, 0, 0, 0, 54, 71, 71, 125, 136, 143, 165, 165, 169, 169, 169, 180, 217, 234, 242, 242, 272, 314, 315, 319, 330, 330, 330, 349, 349, 384, 386, 386, 386, 631, 712, 787, 791, 791, 842, 954, 983, 1008, 1056, 1078], "ζ = 1/3*": [58, 62, 77, 105, 106, 113, 122, 129, 134, 138, 143, 160, 172, 181, 197, 212, 220, 242, 248, 250, 261, 265, 266, 272, 290, 305, 317, 335, 348, 351, 352, 359, 374, 381, 636, 723, 724, 792, 792, 917, 919, 1024, 1025, 1042, 1046], "ζ = 1/2": [-17, 51, 53, 80, 82, 112, 115, 135, 140, 144, 146, 160, 176, 180, 183, 193, 226, 227, 243, 251, 263, 272, 273, 291, 302, 304, 327, 331, 333, 340, 362, 367, 372, 390, 637, 704, 744, 792, 796, 907, 922, 1016, 1019, 1046, 1056]}, "(0, 0, ζ)": {"ζ = 0": [-23, -23, 0, 0, 0, 54, 71, 71, 125, 136, 143, 143, 165, 165, 169, 169, 175, 180, 234, 242, 242, 272, 272, 319, 319, 330, 330, 349, 349, 377, 386, 386, 386, 387, 631, 631, 787, 787, 791, 791, 954, 998, 1008, 1056, 1079], "ζ = 3/4*": [-28, -28, 16, 16, 24, 54, 69, 69, 119, 136, 141, 141, 151, 151, 178, 180, 189, 189, 235, 242, 242, 267, 267, 309, 309, 341, 341, 351, 351, 376, 383, 383, 386, 387, 631, 631, 787, 787, 791, 791, 952, 1000, 1007, 1057, 1079], "ζ = 3/2": [-34, -34, 24, 24, 36, 55, 66, 66, 112, 136, 140, 140, 148, 148, 180, 180, 199, 199, 236, 243, 243, 262, 262, 303, 303, 351, 351, 351, 351, 376, 380, 380, 386, 387, 631, 631, 787, 787, 790, 790, 951, 1003, 1005, 1058, 1078]}}, "density_of_states": {"bin_width_cm-1": 100, "percent_of_modes": [12, 23, 19, 21, 0, 0, 3, 8, 1, 3, 9], "percent_imaginary": 0.4}, "mean_frequency_cm-1": null, "zero_point_energy_meV_per_atom": null, "vibrational_entropy_J_per_K_mol_atoms": null, "isochoric_heat_capacity_J_per_K_mol_atoms": null}, "structure": {"cell": {"a": 5.644, "c": 24.981}, "sites": [["Ta", "6c", 0, 0, 0.1271], ["W", "6c", 0, 0, 0.3843], ["O", "6c", 0, 0, 0.3153], ["O", "9d", 0.5, 0, 0.5], ["O", "18h", 0.1611, 0.8389, 0.0754]], "relaxed_in": "r²SCAN+rVV10", "starting_structure": "a calculated one from the Open Quantum Materials Database"}, "ground_state": {"method": "r²SCAN+rVV10", "program": "our DFT code", "energy_above_hull_meV_per_atom": 58, "magnetic_order": "none"}, "notes_on_the_results": {"notes": ["There are imaginary modes at 3 of the 4 wavevectors that were calculated. The lowest calculated mode is 34i cm⁻¹ at q = (0, 0, 3/2). It has 81% of its kinetic energy on O and 17% on Ta. O moves furthest. So the crystal would distort at 0 K, unless zero-point motion prevents it. Heat can make such a structure stable, which harmonic phonons can't show.", "The sums over the modes don't count as values, since they need every mode to be real. With every imaginary mode, which is 0.4% of all, taken as a real one of the same size, the sums over the zone give a mean frequency of 378 cm⁻¹, a zero-point energy of 70.3 meV per atom, and at 298 K an entropy of 22.9 and a heat capacity of 18.6 J/(K·mol of atoms). The lowest gap in the spectrum runs from 390 to 631 cm⁻¹."]}, "run_times": {"this_property": ["Our DFT code, r²SCAN+rVV10 single point (15 atoms, 128 k-points): 13 s on 4 vCPUs (AMD EPYC).", "Our DFT code, r²SCAN+rVV10 single point, 49 runs: from 9 s (15 atoms, 128 k-points) to 40 s (30 atoms, 64 k-points) on 16 vCPUs, summing to 16 min.", "Our DFT code, r²SCAN DFPT permittivity and Born charges with their ground state (15 atoms, 49 k-points, further k-points of its own for the field's response): 12 s on 16 vCPUs (AMD EPYC).", "phonopy, phonon spectrum and thermal properties from given force constants (15 atoms): 3 s on 4 vCPUs (AMD EPYC).", "phonopy, phonon density of states from given force constants (15 atoms): 2 s on 4 vCPUs (AMD EPYC).", "phonopy, phonon dispersion from given force constants (15 atoms): 1 s on 4 vCPUs (AMD EPYC).", "Together these used 4.4 vCPU-hours."]}}